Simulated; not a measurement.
{"formula": "Pd6CuAs", "space_group": "I4/mmm", "property": "electric field gradients and quadrupole couplings", "method": {"name": "r²SCAN", "program": "dft", "known_error": "In our tests on 74 crystals, 83 quadrupole couplings of various elements lay typically 10% from the measured ones, and within 25% four times in five, though small ones can be far off."}, "notes": ["The gradients are for atoms at rest. Vzz is the tensor's principal value of largest size. A coupling is the size of eQVzz/h, for the isotope's tabulated quadrupole moment Q (Stone, IAEA, INDC(NDS)-0833, 2021). A site's number counts its element's sites in the structure's order."], "caution": "Some of these results are doubtful; see the notes after them.", "structure": {"cell": {"a": 4.098, "c": 13.81}, "sites": [["Pd", "4e", 0, 0, 0.2513], ["Pd", "8g", 0, 0.5, 0.1128], ["Cu", "2a", 0, 0, 0], ["As", "2b", 0, 0, 0.5]], "relaxed_in": "r²SCAN", "starting_structure": "a calculated one from the Alexandria database"}, "values": {"sites": {"Pd1": {"Vzz_1e21_V_per_m2": null}, "Pd2": {"Vzz_1e21_V_per_m2": null}, "Cu": {"Vzz_1e21_V_per_m2": -3.31, "asymmetry": 0.0, "Vzz_axis": "along c", "isotope": "63Cu", "quadrupole_coupling_size_MHz": 17.6, "highest_NQR_line_MHz": 8.79}, "As": {"Vzz_1e21_V_per_m2": -2.28, "asymmetry": 0.0, "isotope": "75As", "quadrupole_coupling_size_MHz": 17.2, "highest_NQR_line_MHz": 8.59}}}, "ground_state": {"method": "r²SCAN", "program": "dft", "energy_above_hull_meV_per_atom": 57, "magnetic_order": "none"}, "notes_on_the_results": {"notes": ["In 10²¹ V/m², Vzz comes out as +0.36 (asymmetry 0.00) at Pd1 and −4.77 (asymmetry 0.60) at Pd2. That isn't given as a value, since it's what is left of large parts that cancel, on which our codes have disagreed.", "By Löwdin's projections, Cu's d orbitals hold 9.79 electrons, and dxy + dx²−y² − (dxz + dyz)/2 − dz² is −0.02, with z along the axis of Vzz. These counts move charge from anions to cations, so they compare only between sites with like neighbours, and to about 0.03 electron. A positive imbalance makes Vzz more positive, but uneven p orbitals, which aren't counted, often outweigh it.", "At As, a coarser mesh of k-points may change the gradient by up to a quarter, or by 0.04 × 10²¹ V/m² where it is small."]}, "run_times": {"this_property": ["r²SCAN single point with electric field gradients (8 atoms, 3,200 k-points): 19 s on 16 vCPUs (AMD EPYC).", "r²SCAN single point with electric field gradients (8 atoms, 1,728 k-points): 37 s on 4 vCPUs (AMD EPYC).", "r²SCAN single point (8 atoms, 800 k-points): 30 s on 4 vCPUs (AMD EPYC).", "Together these used 9.5 vCPU-minutes."]}}